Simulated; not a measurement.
{"formula": "BaSn2", "space_group": "P6_3/mmc", "property": "relaxed structure and formation energy", "method": {"name": "r²SCAN", "program": "dft", "known_error": "On alloys and other crystals with few anions or none in our tests, it missed measured formation enthalpies by 0.05 eV per atom and volumes by 1.5% on average. Its competing phases and elements may have used any of our builds. Put on one zero, their energies agreed within 0.13 meV per atom in nine of ten, but about one magnetic run in fifty ended in another state."}, "notes": ["A learned potential took the relaxation's first steps, and DFT finished it. No distortion of lower symmetry was looked for, except any that an order of spins or orbitals brings, so the crystal may be unstable against one.", "The values with spin–orbit coupling rest on a further run, with no atom moved. All the others leave it out.", "The hull is built from a list of measured and predicted phases of these elements, in the same method. Most of those were relaxed by a learned potential and then loosely by DFT, which in a few left the potential's cell as it was.", "The states at the Fermi level are averaged over about 0.1 eV.", "A label such as Ba1 counts that element's sites, in the structure's order.", "The formation energy is relative to bcc Ba and grey Sn.", "r²SCAN puts grey tin, the reference for Sn, about 0.1 eV per atom too far below white tin, the metal (against the real difference in Mehl et al., arXiv:2010.07168). So a metal's formation energy can be about 0.1 eV too high for each Sn atom, as our fit to measured intermetallics also finds, with a wide scatter. That changes its energy above the hull only where elemental Sn is a competing phase."], "values": {"formation_energy_eV_per_atom": -0.672, "energy_above_hull_meV_per_atom": 24, "cohesive_energy_eV_per_atom": 3.52, "band_gap_eV": 0.0, "states_at_fermi_level_per_eV_per_atom": 0.1, "unenhanced_sommerfeld_coefficient_mJ_per_K2_per_mol_of_atoms": 0.22, "density_g_per_cm3": 5.75, "volume_Å3_per_atom": 36.06, "magnetic_order": "none", "formation_energy_with_spin_orbit_eV_per_atom": -0.673, "band_gap_with_spin_orbit_eV": 0.0, "states_at_fermi_level_with_spin_orbit_per_eV_per_atom": 0.09, "dimensions_of_bonding": 3, "is_polar": false, "nearest_neighbours_Å": {"Sn–Sn": 2.94, "Ba–Sn": 3.51}, "neighbours": {"Ba1": "6 Sn at 3.51 Å [octahedron, angles 84 to 96°]", "Ba2": "6 Sn at 3.54 Å [trigonal prism]", "Sn1": "3 Sn at 2.94 Å and 3 Ba at 3.51 Å", "Sn2": "3 Sn at 2.94 Å and 3 Ba at 3.54 Å"}, "lowest_mixture_of_other_formulas": [{"formula": "Ba3Sn5", "space_group": "Cmcm", "share_of_atoms": 0.667, "formation_energy_eV_per_atom": -0.723, "structure_is_from": "the Materials Project"}, {"formula": "BaSn3", "space_group": "P6_3/mmc", "share_of_atoms": 0.333, "formation_energy_eV_per_atom": -0.494, "structure_is_from": "the Materials Project"}], "energy_above_that_mixture_meV_per_atom": -25}, "measured": ["Measured on BaSn2 (P-3m1): volume 34.65 Å³/atom (293 K, diffraction)."], "structure": {"cell": {"a": 4.687, "c": 22.74}, "sites": [["Ba", "2a", 0, 0, 0], ["Ba", "2b", 0, 0, 0.25], ["Sn", "4f", "1/3", "2/3", 0.0986], ["Sn", "4f", "1/3", "2/3", 0.6493]], "relaxed_in": "r²SCAN", "before_relaxation": {"source": "a calculated one from the Alexandria database", "space_group": "P6_3/mmc", "cell": {"a": 4.741, "c": 22.583}, "sites": [["Ba", "2a", 0, 0, 0], ["Ba", "2b", 0, 0, 0.25], ["Sn", "4f", "1/3", "2/3", 0.0986], ["Sn", "4f", "1/3", "2/3", 0.6496]]}}, "notes_on_the_results": {"notes": ["The crystal lies 24 meV per atom above another structure of this formula, a measured one (COD 8102994) in space group P-3m1. That structure has a formation energy of −0.696 eV per atom and 35.9 Å³ per atom, and is listed with 3 atoms in its primitive cell. On its own mesh of k-points, that structure's gap is zero in r²SCAN.", "No moments survive from a start with parallel spins.", "It has no gap, as the valence and conduction bands overlap, by at least 0.22 eV.", "With spin–orbit coupling it has no gap, as the valence and conduction bands overlap by at least 0.15 eV. Without it there is none, as they overlap by at least 0.22 eV. The two overlaps come from different k-points, so a change in them needn't all be the coupling's."]}, "run_times": {"relaxation_and_ground_state": ["The learned potential PET-MAD, first guess at the structure, which DFT may not use (12 atoms): 19 s on 4 vCPUs (AMD EPYC).", "r²SCAN single point, 3 runs (12 atoms): from 9 s (25 k-points, spin-polarised) to 25 s (128 k-points, light settings) on 4 vCPUs (Intel Xeon), summing to 56 s.", "r²SCAN relaxation (12 atoms, 72 k-points, 6 steps): 30 s on 4 vCPUs (Intel Xeon).", "r²SCAN relaxation, 2 runs (12 atoms): 15 s (128 k-points, 6 steps) and 18 s (363 k-points, 5 steps) on 16 vCPUs (Intel Xeon).", "r²SCAN single point with band energies, 2 runs (12 atoms, 162 k-points): 11 s (bands at 66 k-points) and 14 s (bands at 175 k-points) on 16 vCPUs.", "r²SCAN single point with band energies, 2 runs (12 atoms, 162 k-points): 24 s (bands at 19 k-points) and 55 s (bands at 14 k-points) on 4 vCPUs (Intel Xeon).", "r²SCAN single point with density of states (12 atoms, 72 k-points, 576-point k-mesh for the density of states): 8 s on 16 vCPUs (Intel Xeon).", "r²SCAN+SOC single point with density of states (12 atoms, 72 k-points, 576-point k-mesh for the density of states): 2.5 min on 16 vCPUs (Intel Xeon).", "r²SCAN+SOC single point with band energies (12 atoms, 72 k-points, bands at 8 k-points): 9 s on 16 vCPUs (AMD EPYC).", "Together these used 73 vCPU-minutes."]}}